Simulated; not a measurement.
{"formula": "MgO", "space_group": "Fm-3m", "property": "sound speeds, the Debye temperature, and rough estimates of the thermal conductivity", "method": {"name": "Christoffel's equation for sound, starting from the crystal as relaxed in revPBE+D3", "program": "dft", "run_in": "revPBE+D3", "by_quantity": ["Debye temperature, longitudinal speed of sound, transverse speed of sound: revPBE+D3, from the elastic constants"], "in_general": "The elastic constants, from strained cells in the ground state's own method, give the speeds and the Debye temperature. Cahill's model gives the conductivity of a glass, and Slack's formula a rough one for the crystal, with no scattering calculated and the anharmonicity guessed from Poisson's ratio. In our test on 51 measured crystals, with r²SCAN's elastic constants, Slack's was typically off by a factor of 2.6, either way. The ground state's own program gives the stresses. Our own scripts fit the elastic constants to them, and apply the published formulas."}, "values": {"longitudinal_sound_speed_of_a_polycrystal_in_km/s": 9.66, "shear_sound_speed_of_a_polycrystal_in_km/s": 6.08, "Debye_mean_of_the_sound_speeds_in_km/s": 6.69, "highest_sound_speed_in_any_direction_in_km/s": 9.9, "lowest_sound_speed_in_any_direction_in_km/s": 5.69, "acoustic_impedance_of_a_polycrystal_in_MRayl": 35.0, "Debye_temperature_from_the_elastic_constants_in_K": 949, "least_lattice_thermal_conductivity_at_300_K_by_Cahill's_model_in_W/(m_K)": 1.73, "lattice_thermal_conductivity_at_300_K_by_Slack's_formula_in_W/(m_K)": 179.8}, "structure": {"cell": {"a": 4.197}, "sites": [["Mg", "4a", 0, 0, 0], ["O", "4b", 0.5, 0.5, 0.5]], "relaxed_in": "revPBE+D3", "starting_structure": "a measured one from the Crystallography Open Database"}, "notes_on_the_results": {"notes": ["Sound, from the elastic constants by the DFT code's revPBE+D3: in a polycrystal 9.66 km/s lengthwise and 6.08 in shear, from a bulk modulus of 160 GPa, a shear modulus of 134 GPa and a density of 3.62 g/cm³. Its acoustic impedance is 35.0 MRayl.", "The three waves' speeds in km/s are 9.34, 6.36 and 6.36 along a. Over all directions they range from 5.69 to 9.90.", "Debye temperature: 949 K, from a mean speed of 6.69 km/s, which is over the single crystal's directions and weights the slowest waves most.", "Cahill's model gives 1.73 W/(m K) at 300 K for the conductivity that its lattice would have as a glass, which is roughly the least that it could have.", "Slack's formula gives 180 W/(m K) at 300 K, for 2 atoms in the primitive cell and a Grüneisen parameter of 1.19, which is only guessed from Poisson's ratio, 0.17. No scattering of phonons was calculated."]}, "run_times": {"this_calculation": ["revPBE+D3 relaxation in a fixed cell for the elastic constants, 2 runs (2 atoms, 10×10×10 k-mesh, 1 step): 1 s each on 4 vCPUs (Intel Xeon)."]}}